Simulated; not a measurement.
{"formula": "NaCoCrSe3", "space_group": "P2_1/m", "property": "band gap", "method": {"name": "HSE06, without phonons or spin–orbit coupling", "program": "dft", "known_error": "In our tests on 44 magnetic insulators of 3d metals, HSE06 missed the measured gap, mostly an edge of absorption, by 0.7 eV on average, and was usually too wide."}, "notes": ["The least direct gap is taken within one spin.", "HSE06 can open a false gap in a magnetic chalcogenide, pnictide or intermetallic compound of V, Cr, Fe, Co or Ni that is really a metal, or make a real gap far too wide: in one of our tests three times the measured one.", "Coordinates of k are in the reciprocal axes of the conventional cell.", "The remaining notes are on the crystal's structure and ground state.", "Without a U, r²SCAN can turn an insulating sulfide or selenide with moments into a metal, as r²SCAN did GaV₄S₈ in our tests, though most such metals had no gap in HSE06 either.", "r²SCAN can give a metal moments that are too large, or that the real one lacks, and can choose the wrong order."], "caution": "Some of these results are doubtful; see the notes after them.", "structure": {"cell": {"a": 7.974, "b": 3.694, "c": 8.95, "beta": 108.34}, "sites": [["Na", "2e", 0.2109, 0.25, 0.2398], ["Co", "2e", 0.0755, 0.25, 0.5883], ["Cr", "2e", 0.6728, 0.25, 0.1566], ["Se", "2e", 0.1098, 0.25, 0.86], ["Se", "2e", 0.5498, 0.25, 0.8584], ["Se", "2e", 0.7521, 0.25, 0.461]], "relaxed_in": "r²SCAN", "starting_structure": "a calculated one from the Alexandria database"}, "values": {"band_gap_eV": 0.75, "gap_type": "between opposite spins", "valence_top_at": "Γ", "conduction_bottom_at": "zone-boundary point k = (0, 0.5, 0)", "least_direct_gap_eV": 1.47, "least_direct_gap_at": "zone-boundary point k = (0, 0, 0.5)"}, "ground_state": {"method": "r²SCAN", "program": "dft", "energy_above_hull_meV_per_atom": 49, "band_gap_eV": 0.0, "magnetic_order": "ferrimagnetic", "kind_of_order_is_decided_in_this_method": false}, "notes_on_the_results": {"notes": ["The valence top is in the minority spin, and the conduction bottom in the other.", "HSE06's state is the lower of two that were found with the d or f orbitals filled differently, by 17 meV per atom.", "The structure was relaxed as a metal's, since r²SCAN leaves it no gap."]}, "run_times": {"this_property": ["HSE06 single point with band energies, 2 runs (12 atoms, 70 k-points, bands at 15 k-points, spin-polarised): 2.9 to 3.9 min each on 16 vCPUs (Intel Xeon).", "PBEsol+U single point, 2 runs (12 atoms, 12 k-points, spin-polarised): 7 to 8 s each on 4 vCPUs (AMD EPYC).", "PBEsol+U search for the lowest filling of the orbitals (12 atoms, 12 k-points, spin-polarised, light settings): 3.0 min on 4 vCPUs (Intel Xeon).", "PBEsol+U single point, 5 runs (12 atoms, 12 k-points, spin-polarised): 38 s to 3.1 min each on 4 vCPUs, summing to 9.2 min.", "Together these used 2.6 vCPU-hours."]}}